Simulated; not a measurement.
{"formula": "Y6AuSe2S3", "space_group": "C2/m", "property": "Bader charges", "method": {"name": "r²SCAN, with Bader's analysis of the density", "program": "our DFT code", "known_error": "In our tests on over 100 crystals, our DFT code's and VASP's mean charges of an element differed by 0.01 e in the median, and by about 0.3 e at most, in perchlorates, where our DFT code's match a calculation with all the electrons."}, "notes": ["A Bader charge is not an oxidation state: in a salt it's usually smaller, and in an alloy it also counts how the atoms share the space.", "Our own script averages the atoms' charges, and gives any maximum of the density on a bond between two like atoms of a non-metal or metalloid to those atoms.", "Electrons between the atoms, as in an electride, count as an atom's unless the density has a maximum there.", "The values leave out spin–orbit coupling."], "structure": {"cell": {"a": 6.964, "b": 12.066, "c": 6.939, "beta": 109.5}, "sites": [["Y", "4i", 0.2421, 0, 0.7382], ["Y", "8j", 0.2497, 0.335, 0.7418], ["Au", "2a", 0, 0, 0], ["Se", "4g", 0, 0.3347, 0], ["S", "2d", 0, 0.5, 0.5], ["S", "4h", 0, 0.1712, 0.5]], "relaxed_in": "r²SCAN", "starting_structure": "a calculated one from the Alexandria database"}, "values": {"mean_charges_e": {"Y": 1.75, "Au": -2.31, "Se": -1.59, "S": -1.68}, "mean_basin_volumes_Å3": {"Y": 15.6, "Au": 35.7, "Se": 30.9, "S": 28.0}}, "ground_state": {"method": "r²SCAN", "program": "our DFT code", "energy_above_hull_meV_per_atom": 8, "magnetic_order": "none"}, "run_times": {"this_property": ["Our DFT code, r²SCAN single point with Bader charges (12 atoms, 288 k-points): 16 s on 16 vCPUs (AMD EPYC)."]}}